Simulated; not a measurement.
{"formula": "ZrTi2Pd4As4", "space_group": "Pm", "property": "plasma frequency and Fermi velocity", "method": {"name": "r²SCAN", "program": "The DFT code and BoltzTraP2 26.3.1", "known_error": "In our tests on 28 metals, its plasma frequencies missed the measured ones by 13% in the median and were mostly too high, most of all in the magnets Fe and FeSn, at 1.7 and 2.6 times the measured."}, "notes": ["BoltzTraP2 interpolated the bands from 774 irreducible k-points. The sums over the Fermi surface are at 300 K, without spin–orbit coupling. The plasma frequency is Drude's, unscreened. All electrons are taken to have one mean free path λ, which isn't calculated. Correlations that make electrons heavier are left out."], "caution": "Some of these results are doubtful; see the notes after them.", "structure": {"cell": {"a": 6.478, "b": 3.836, "c": 7.612, "beta": 91.13}, "sites": [["Zr", "1a", 0, 0, 0], ["Ti", "1a", 0.4991, 0, 0.1327], ["Ti", "1b", 0.9165, 0.5, 0.6228], ["Pd", "1a", 0.0909, 0, 0.3746], ["Pd", "1a", 0.6004, 0, 0.7427], ["Pd", "1b", 0.311, 0.5, 0.8737], ["Pd", "1b", 0.8177, 0.5, 0.253], ["As", "1a", 0.1937, 0, 0.684], ["As", "1a", 0.6808, 0, 0.432], ["As", "1b", 0.2402, 0.5, 0.1993], ["As", "1b", 0.7064, 0.5, 0.9357]], "relaxed_in": "r²SCAN", "starting_structure": "a calculated one from the Open Quantum Materials Database"}, "values": {"plasma_frequency_eV": 0.88, "rms_fermi_velocity_1e5_m_per_s": 1.87, "resistivity_times_mean_free_path_1e-16_ohm_m2": 127, "lowest_plasma_frequency_eV": 0.66, "highest_plasma_frequency_eV": 0.98, "resistivity_times_mean_free_path_along_best_axis_1e-16_ohm_m2": 90.6, "resistivity_times_mean_free_path_along_worst_axis_1e-16_ohm_m2": 220}, "ground_state": {"method": "r²SCAN", "program": "dft", "energy_above_hull_meV_per_atom": 12, "magnetic_order": "none"}, "notes_on_the_results": {"notes": ["The plasma frequency is 0.98 eV along b, 0.97 at 17° from [101] and 0.66 at 8° from [10−1], with a root mean square of 0.88. On their own k-mesh, these sums have 0.15 states per eV and atom at the Fermi level.", "The resistivity times λ is 90.6 × 10⁻¹⁶ Ω m² along b, 125 at 21° from [101] and 220 at 12° from [10−1], with a harmonic mean of 127.", "In this method it has few carriers, whose number rests on a slight overlap of the bands, so these figures are only rough."]}, "run_times": {"this_property": ["r²SCAN single point with band energies, 5 runs (11 atoms, 240 k-points): from 20 s (bands at 109 k-points) to 42 s (bands at 320 k-points) on 16 vCPUs (AMD EPYC), summing to 2.8 min.", "BoltzTraP2, band interpolation and Boltzmann transport, 3 runs (11 atoms): from 2 s (4 bands, 109 irreducible k-points) to 4 s (5 bands, 774 irreducible k-points) on 4 vCPUs (AMD EPYC), summing to 9 s.", "Together these used 45 vCPU-minutes."]}}